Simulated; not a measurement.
{"fragment": "Ru(cyclo[CCHCHCHCH])", "formula": "RuC5H4", "covered_by": "O*, 4 in the cell, or 3.9 a nm²", "face": "Ru(0001)", "about": "Part of a network of reactions for the thermal atomic layer deposition of Ru on itself. The slab was cut from the crystal at rev-vdW-DF2's lattice (a = 2.711, c = 4.276 Å), and is 6.4 Å thick, with its lowest 50% of atoms held. In rev-vdW-DF2's tests of this slab with Cl, CO and an adatom, a finer k-mesh than the energies' moved an energy of adsorption by up to 0.01 eV (0.5%), a wider cell (where the site was the same) by 0.01 eV (0.6%), and more held layers by 0.07 eV (3.3%), where the percentages are of those energies' mean size.", "method": "Plane-wave PAW DFT in our DFT code. rev-vdW-DF2 made the structures and vibrations, from starts that learned potentials proposed, and r²SCAN+rVV10, optB88-vdW and RPBE are single points on those structures. optB88-vdW is close kin to rev-vdW-DF2, so their agreement shows little. RPBE has no dispersion, so it binds large fragments too weakly, to the slab and to each other. A star marks what is adsorbed. Energies are electronic, with no zero-point energy unless they say so. PET-MAD ran with D3 dispersion. The slab is Ru64, with its lowest 32 atoms held, in a cell of 1.02 nm² by 25 Å, with a dipole correction. Its k-mesh is 2×2 shifted for structures and 3×3 shifted for energies, which are extrapolated from a Gaussian smearing of 0.2 eV. Each energy had a search for lower electronic states. rev-vdW-DF2's also tested for a magnet, and the other methods have spin only where it found one. In a bond or a structure the slab's atoms are marked (s) and the layer's (l), and z is from the slab's highest atom under the layer alone. Atoms count as bonded within 1.22 times the sum of their covalent radii plus 0.1 Å, and hollows of different stacking aren't told apart. Wavenumbers are with the slab held still, so by the reduced mass the stretch of a bond to one of its atoms is too low, by up to about half where that atom is much the lighter. The layer is held still too, so the stretch of a heavy atom's bond to one of its light atoms can be several times too low. The layer's copies are spectators, and whatever the equation names is added to them. Every structure has that same count, which stay whole on the slab but are arranged anew, and its energy is taken against the layer alone, as its own search arranged it, which needn't be the lowest way. What is added can squeeze the spectators into the rest of a small cell, which can cost more than on a wide face at this coverage. Only a metal atom that is added, bare or in a complex, may bond to spectators, and not if one of its ligands is their like. Any other bond to one counts as another species, and so as another step. Whether such a layer would form, or last at a process's temperature, isn't tested here.", "the_layer_alone_in_rev-vdW-DF2": {"copies_by_their_bonds": {"O to 3 Ru": 4}}, "known_errors": ["Against 9 binding energies of H, O and small molecules on Ru, Rh and Ir, derived from measurements, the mean absolute error was 0.33 eV (29% of the mean size) in rev-vdW-DF2, 0.49 (43%) in r²SCAN+rVV10, 0.33 (29%) in optB88-vdW and 0.29 (25%) in RPBE. In rev-vdW-DF2, all of them were too strong. RPBE's error is mostly that of NH₃ and two alkanes, which it binds too weakly or not at all. In rev-vdW-DF2, 7 differences between them of over 0.2 eV (0.61 on average) were 25% off, and 100% had the right sign. So rev-vdW-DF2 missed our pass mark (0.2 eV and 25%, with differences under 50% off and 85% right in sign). Trends between faces are barely tested. No measured case had a halogen, a precursor or a large ligand, or was on Mo or a compound.", "In all 26 whole reactions that were checked against tabulated enthalpies (of metal halides, carbonyls and RuO₄), all four methods put the way from the gaseous precursor to the film too far uphill, by a mean 1.6 to 1.9 eV a molecule (47% to 57% of the mean size). Their spread doesn't show this error, and how it's shared among the steps is unknown.", "That check is of clean faces. Among spectators only two values were checked, water's binding among O on Ru and CO's barrier to burning among O on Rh (with 0.44 of a layer, against the measured 0.5), and the mean absolute error was 0.18 eV (20% of the mean size) in rev-vdW-DF2, 0.33 (37%) in r²SCAN+rVV10, 0.18 (21%) in optB88-vdW and 0.27 (30%) in RPBE. These are too few for a pass.", "A lower arrangement may exist. A fragment that is no step's reactant has seldom had such a start.", "Of 161 random states and tops on covered faces, a search twice as long from another seed found one lower by over 0.1 eV for 29 (18%), by 1.12 eV at most, and only a higher one for 25. It found one for 1 of the 2 that had none.", "In 14 random cases with no spin in the narrower cells, VASP's r²SCAN+rVV10 gave the saddles' heights over their two ends within 0.008 eV of this program's on average (1.0% of their mean size), and 0.04 eV at worst."], "search": "The learned potential PET-MAD relaxed 56 starts, and then 32 changes to the lowest. Some were set aside, as it bonded to a spectator (1 start). Another learned potential relaxed the lowest again. DFT relaxed 5 of the proposed structures.", "reaction": "Ru(solid) + 5 CH4(g) → Ru(cyclo[CCHCHCHCH])* + 8 H2(g)", "its_energy_eV": {"covered": {"rev-vdW-DF2": 6.37, "r²SCAN+rVV10": 7.11, "optB88-vdW": 6.43, "RPBE": 8.22, "range": "1.85 eV, 26% of their mean size (0.74 eV without RPBE)", "signs": "agree"}, "clean": {"rev-vdW-DF2": 5.39, "r²SCAN+rVV10": 5.91, "optB88-vdW": 5.46, "RPBE": 7.2}}, "rise_from_the_clean_face_eV": {"rev-vdW-DF2": 0.98, "r²SCAN+rVV10": 1.2, "optB88-vdW": 0.97, "RPBE": 1.03, "range": "0.23 eV, 22% of their mean size (0.23 eV without RPBE)", "signs": "agree"}, "in_rev-vdW-DF2": {"bonded": "Ru to 3 Ru; C to 1 Ru (×4)", "bonded_on_the_clean_face": "Ru to 3 Ru; C to 1 Ru (×5)", "bonds_to_the_slab_Å": {"Ru1–Ru(s)": [2.36, 2.42, 2.68], "C2–Ru(s)": [2.21], "C3–Ru(s)": [2.19], "C7–Ru(s)": [2.21], "C9–Ru(s)": [2.34]}, "own_bonds_Å": {"Ru1–C2": 1.98, "C2–C3": 1.49, "C3–C5": 1.45, "C5–C7": 1.44, "C2–C9": 1.45, "C7–C9": 1.47}, "bader_charge_e": -0.27, "bader_charges_e": {"Ru1": 0.19, "C2": -0.27, "C3": -0.14, "C5": -0.1, "C7": -0.13, "C9": -0.13}, "work_function_eV": {"the_layer_alone": 5.46, "with_it": 4.66}, "wavenumbers_cm-1": "82 105 114 189 209 252 287 302 370 578 597 729 765 770 786 828 880 953 968 1018 1030 1113 1230 1257 1310 1342 3066 3085 3093 3100", "to_the_nearest_spectators_Å": ["H8–O(l) 2.59", "H6–O(l) 2.59", "H4–O(l) 2.84"], "structure_Å": "Ru1 0.00 0.00 1.82; C2 0.75 1.81 2.10; C3 2.21 2.10 2.10; H4 2.95 1.42 2.53; C5 2.35 3.54 2.15; H6 3.27 4.05 2.44; C7 1.06 4.16 2.15; H8 0.88 5.16 2.55; C9 0.06 3.09 2.15; H10 -0.95 3.22 2.52; Ru(s) -1.48 -0.39 -0.05; Ru(s) -0.10 2.03 0.07; Ru(s) 1.40 -0.46 -0.02; Ru(s) 2.62 2.02 -0.05; Ru(s) 1.29 4.32 -0.04; O(l) 1.28 7.38 1.26; O(l) 5.29 5.17 1.26; O(l) 5.27 0.46 1.20"}, "doubts": ["Some of these results are doubtful; see the notes after them."], "notes_on_the_results": {"doubts": ["Ru(cyclo[CCHCHCHCH])* has a ring that lies on the surface, and holds its Ru by only one carbon, so it's well on the way to splitting.", "Ru(cyclo[CCHCHCHCH])* on the clean face has a ring that lies on the slab, and holds its Ru by only one carbon, so it's well on the way to splitting."]}, "run_times": ["a search for a fragment's layers with the learned potential PET-MAD (82 atoms): 707 s on 16 vCPUs (AMD EPYC).", "anneals by molecular dynamics, and relaxations with a learned potential, and not DFT (68 atoms): 100 s on one shared H100.", "relaxations with a learned potential, and not DFT, 2 runs (68 to 78 atoms): 1 to 2 s each on one shared H100.", "rev-vdW-DF2 relaxation of a slab in our DFT code, 9 runs (68 to 78 atoms): 27 to 341 s each on 16 vCPUs (AMD EPYC, Intel Xeon).", "rev-vdW-DF2 single point on a slab in our DFT code, with a search for lower electronic states, 5 runs (68 to 78 atoms): 25 to 312 s each on 16 vCPUs (AMD EPYC, Intel Xeon).", "a search for a fragment's poses with the learned potential PET-MAD (74 atoms): 343 s on 16 vCPUs (AMD EPYC).", "a search for a fragment's poses among spectators with the learned potential PET-MAD (78 atoms): 286 s on 16 vCPUs (Intel Xeon).", "r²SCAN+rVV10 single point on a slab in our DFT code, with a search for lower electronic states, 2 runs (68 to 78 atoms): 227 to 237 s each on 16 vCPUs (AMD EPYC, Intel Xeon).", "optB88-vdW single point on a slab in our DFT code, with a search for lower electronic states, 2 runs (68 to 78 atoms): 107 to 125 s each on 16 vCPUs (Intel Xeon).", "RPBE single point on a slab in our DFT code, with a search for lower electronic states, 2 runs (68 to 78 atoms): 50 to 66 s each on 16 vCPUs (Intel Xeon).", "rev-vdW-DF2 force constants of an adsorbate by finite differences in our DFT code, 2 runs (78 atoms): 520 to 627 s each on 16 vCPUs (AMD EPYC, Intel Xeon)."]}